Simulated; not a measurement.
{"formula": "NbCr4Al", "space_group": "F-43m", "property": "optical response and colour of a metal", "method": {"name": "r²SCAN", "program": "dft", "known_error": "In our tests on 21 metals, its reflectance near 633 nm missed the measured one by 4 percentage points in the median, but by 19 to 28 in copper, TiN and AuAl₂, and in an earlier test by 38 in VN."}, "notes": ["The spectrum is that of independent particles, without local fields or spin–orbit coupling. The free electrons' damping isn't calculated, but taken as 0.1 eV. The transitions between bands are smeared by 0.1 eV, and their lifetimes, which would smooth peaks and dips, are left out.", "A reflectance is a flat surface's at normal incidence, and the colour is that of its mirror reflection in daylight. They and ε are means over polarisations. The film is free-standing and has that mean ε, and the sunlight is AM1.5G. The sphere is far smaller than the wavelength, and a value for a range is a mean over photon energy. The dip is the lowest clear local minimum from 390 to 750 nm, and its place is only rough.", "The lowest plasmon is taken as the first energy at which ε₁ rises through zero with an ε₂ under 2, or under 5 if that zero is sharp. The strongest peak of energy loss can lie far higher. Over 8 eV ε₁ often grazes zero, so the plasmon can be many eV wide, and another zero could have counted. Its energy hasn't been tested against measurement.", "The remaining notes are on the crystal's structure and ground state.", "r²SCAN puts the magnetic metals Cr, Fe and Co too low in energy beside many of their compounds, so one that has been made can seem unstable, most of all where that element is among its competing phases."], "values": {"unscreened_plasma_energy_of_free_electrons_eV": 3.86, "lowest_plasmon_eV": 20.35, "interband_onset_eV": null, "reflectance_percent": {"450 nm": 60, "550 nm": 63, "633 nm": 65, "650 nm": 66}, "permittivity_at_633_nm": {"ε1": -5.1, "ε2": 35}, "dip_in_reflectance": {"wavelength_nm": 410, "reflectance_percent": 55}, "interband_ε2": {"0.5 eV": 23, "0.75 eV": 56, "1 eV": 49, "1.25 eV": 57, "1.5 eV": 63, "2 eV": 33, "3 eV": 20, "5 eV": 12}, "plasmonic_quality_−ε1/ε2_at_633_nm": 0.15, "colour_CIELAB": {"L*": 84, "a*": -3, "b*": 3, "C*": 4}, "sunlight_absorbed_by_an_opaque_piece_percent": 35, "daylight_through_a_10_nm_film_percent": 11, "absorption_of_a_small_sphere_in_water_um2_per_um3": {"400 to 700 nm": 9.7, "700 to 1350 nm": 2.3}, "mean_interband_ε2_from_800_to_2500_nm": 53}, "structure": {"cell": {"a": 6.805}, "sites": [["Nb", "4a", 0, 0, 0], ["Cr", "16e", 0.624, 0.624, 0.624], ["Al", "4c", 0.25, 0.25, 0.25]], "relaxed_in": "r²SCAN", "starting_structure": "a calculated one from the Alexandria database"}, "ground_state": {"method": "r²SCAN", "program": "dft", "energy_above_hull_meV_per_atom": 220, "magnetic_order": "none"}, "notes_on_the_results": {"notes": ["The mean ε₁ first rises through zero at 0.43 eV, but with an ε₂ of 31 that is too damped to count as a plasmon. The lowest zero that is sharp, or has little loss, is the plasmon at 20.35 eV.", "Up to 8 eV, the mean ε₂ of the transitions between bands has a local peak of 66 at 1.4 eV. It is already over 1 at 0.3 eV, the lowest energy that is looked at, so no onset is given. A clear window, in which it stays under 1 just above the plasmon, is looked for only where the plasmon lies under 5 eV.", "Between 0.5 and 5 eV, a small sphere of it in water absorbs with its most prominent peak at 4.68 eV, where its cross-section for each volume is 37 μm² per μm³ and ε is −4.8 + 13i. The sphere's plasmon needs ε₁ near −3.5 and a small ε₂."]}, "run_times": {"this_property": ["r²SCAN single point with independent-particle optics (6 atoms, 9×9×9 k-mesh, 89 bands, k·p interpolation between the k-points): 32 s on 4 vCPUs (AMD EPYC)."]}}